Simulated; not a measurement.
{"film": "amorphous In–Zn oxide (In:Zn = 1:5)", "defect": "one added O", "series": "Added O atoms in amorphous In–Zn oxide (In:Zn = 1:5), from site to site", "method": "Plane-wave PAW DFT in our DFT code, at the one k-point (¼, ¼, ¼) and at the film's own fixed lattice. r²SCAN found the structures, with the middle of a smooth cutoff at 330 eV in the searches and then at 540 eV. HSE06, DD-PBE0 and HISS are single points at those structures, at 510 eV. DD-PBE0 has 1/ε∞ = 0.253 of exact exchange, by the film's calculated ε∞, and HISS is a double range-separated hybrid. An even number of electrons was relaxed without spin, and then tested for a lower magnetic state in r²SCAN, but in the hybrids only at a peroxide's saddles with a narrow gap. \"HSE06, relaxed\" is no single point, but has each structure converged again in HSE06. At each charge DFT relaxed starting structures about the site. Where a first round of those gave a form of the wanted sort, with an even number of electrons, a learned potential proposed more. The lowest form of that sort was taken, which needn't be the lowest in the cell. Where hops were searched, it then settled, step by step, into any lower minimum that it reaches with its charge kept, either over less than 0.2 eV or, if that minimum is no hop away, by a way no higher than its lowest hop. The film wasn't annealed about it. At −2 the added O is an oxide ion like the rest, and is taken to be the one that is left over when all O are matched to the perfect film's sites by the least movement. At 0 two O are bonded, as a peroxide. The first starts lay within about 3.5 Å of the chosen O, and were followed wherever they relaxed to. The charge −1, which has one hole within 4.2 Å of the added O, was searched from their forms. A single hole counts as trapped if two atoms have at least 0.45 of its spin in r²SCAN, by Hirshfeld's moments. r²SCAN tends to spread a hole, and to distort the film too little about it. It may find none where a hybrid would, and the hybrids' single points may bind one too weakly. That, or a missed form, would make the correlation energy U too low. So a hole was also relaxed in HSE06 directly, with the metals pushed back from one O near the defect, and the spin set there. It began from r²SCAN's lowest minimum, or from the form with no hole, and r²SCAN's starts may include its result. In \"HSE06, relaxed\", levels and comparisons between sites take the lower of the two forms, unless that hole went over 4.2 Å away. Where it's over 0.1 eV the lower, those comparisons leave out the other methods' values that involve this charge, as a film's means always do. They leave out those values in every method where HSE06's hole didn't stay at the defect, and r²SCAN's lies over 0.2 eV above one that spread or went elsewhere. A formation energy has the Fermi level at the same method's conduction edge, counts O from ½O₂ at rest, and has Kumagai and Oba's correction for a charge's images. A level (q/q′) is the Fermi level at which those charges' lowest forms tie. Unless they say otherwise, levels are counted from the same method's conduction edge in the perfect cell, with its atoms at rest, so a positive one is in the band. The valence edge is that cell's highest filled level, and a level under it means that the holes would rather be in the band. Two charges' forms may lie at different places, and what is calculated from both then includes the energy of that move. The edges are from a 2×2×2 mesh through Γ. Electrons that spread over more than a quarter of the atoms are the band's, and give no value. Atoms' charges and spins, lengths and harmonic wavenumbers are r²SCAN's, the last with all but the defect's own atoms held. A free energy adds the ideal gases, those atoms' modes and an O₂'s spin states, less the chosen O's three modes for each O of the film that those atoms include or replace, and no other change in the film's vibrations or edges. To see whether the glass itself had relaxed, each of r²SCAN's forms was undone and relaxed, which can miss a gain. A form one hop away wasn't, and may include one. It's the end of a hop that was recorded, and others may end lower. In, Ga and Zn count as bonded to O, F or N within 2.65, 2.35 and 2.5 Å, and to Cl within 0.35 more. Two anions are bonded within 2.1 Å, or 2.3 with Cl. A metal's count of O leaves out an added O₂. Its bond to O is broken or made if it passes that length by 0.15 Å on both sides. Coordinates are in Å from the middle of the defect's anions, or from the O that has most of a lone hole, as are a form's distances to the chosen site and to other forms. The film's change leaves out any atom that is added or taken out, with its bonds.", "film's_making": "The film is modelled by 6 cubic, periodic and stoichiometric cells of 150 atoms, with no surface and no hydrogen of their own. A learned potential cooled each from a melt, at 30 K/ps from 1,900 to 700 K, at no pressure. Most compositions were cooled more slowly, but those like this one then tend to crystallise. 2 more of this film's cells were dropped for beginning to crystallise. r²SCAN relaxed the cells to zero pressure, though a cube keeps a shear stress of about 1 GPa, and aged them: it put a vacancy (neutral, and +2) or a proton at each O, or a hydride beside each metal atom, relaxed, undid that and relaxed again, and kept any form that was over 0.04 eV lower with no O–O or metal–metal bond. A wider search can still find lower ones. A sputtered or ALD film isn't made so, and its structure may differ.", "known_errors": "At 30 sites of ten such defects in three compositions, r²SCAN's search was repeated with up to twice the starts and other random shakes. Of their 55 forms, 51 kept their energy within 0.05 eV. The other four differed by 0.3 to 0.5 eV (20 to 35% of r²SCAN's mean gap), two each way, so a search can miss a lower form. In cells four times as large, relaxed again in r²SCAN at the lower cutoff and with no new search, 55 formation energies moved by 0.13 eV, and 39 levels by 0.12 (root mean squares; both about 9% of that gap). Those of charged added O, of two holes and of two trapped electrons moved by up to 0.5. At the same structures, 16 r²SCAN levels differed in VASP by 0.04 eV, and 47 formation energies by 0.08 (root mean squares; 3 and 6% of that gap). From each method's conduction edge, 27 two-electron levels of added O, and of N, F or Cl in an O's place, lay on average 0.60 eV higher in r²SCAN than in the RPA with G₀W₀'s edge, and 0.42 higher in HSE06 (20 and 14% of G₀W₀'s gap). DD-PBE0's and HISS's differed from the RPA's by 2 and 4% of it (root mean squares).", "lab_check": "No energy or level of this defect in an amorphous film was compared with a measurement, so those and their trends with composition are unchecked. We found no sound measured energy of a peroxide of In, Ga or Zn. In crystals, the enthalpies of making Li₂O₂, SrO₂ and BaO₂ from their metals' oxides and O₂ were compared with measured ones, at 298 K and with r²SCAN's harmonic modes. HSE06's were too high by 0.29 eV for each added O (a root mean square; 49% of their size), which misses our bar of 0.2 eV, DD-PBE0's by 49%, HISS's by 41% and r²SCAN's by 27%. HSE06's changes between metals were off by 17% of the measured changes, within our bar of 50%. HSE06's gap of amorphous InGaZnO₄ is 21% under measured ones, and DD-PBE0's and HISS's are 8 to 9% over.", "cell": {"atoms": "In12 Zn60 O78", "side_Å": 12.22, "film's_density_g/cm³": 5.92}, "site": "cell 6, site 72, an O that was chosen at random, apart from its cell's others", "cell's_gap_eV": {"r²SCAN": 0.99, "HSE06": 2.12, "DD-PBE0": 2.84, "HISS": 3.03, "HSE06, relaxed": 2.14}, "calculated_static_permittivity_in_the_correction": 12.1, "charges": [{"charge": "0", "starting_structures": "45", "it_is": "a peroxide ion", "bonds": ["O–O at 1.485 Å"], "its_anions": [{"atom": "O", "its_metals_(and_how_many_O_each_has)": "Zn at 1.99 Å (4 O), In at 2.21 Å (5 O)", "Bader_charge_e": -0.71}, {"atom": "O", "its_metals_(and_how_many_O_each_has)": "Zn at 2.03 Å (4 O), In at 2.20 Å (6 O), In at 2.47 Å (6 O)", "Bader_charge_e": -0.72}], "from_the_chosen_site_Å": 0.5, "film's_change": {"furthest_move": "O by 0.29 Å", "bonds_broken": "1 Zn–O"}, "its_own_atoms'_wavenumbers_cm⁻¹": [867, 468, 446, 297, 279, 196], "to_add_for_a_free_energy_eV": {"against": "0.2 bar of O₂"}}, {"charge": "−1", "starting_structures": "9, of which 1 spread the hole over many atoms", "its_anions": [{"atom": "O", "its_metals_(and_how_many_O_each_has)": "Zn at 1.97 Å (4 O), Zn at 2.02 Å (4 O), Zn at 2.13 Å (5 O), In at 2.21 Å (5 O)", "Bader_charge_e": -1.11, "spin": 0.34}], "atoms_with_at_least_0.1_of_the_hole's_spin": [{"atom": "O", "its_metals_(and_how_many_O_each_has)": "Zn at 1.93 Å (4 O), In at 2.15 Å (5 O), In at 2.21 Å (6 O)", "Bader_charge_e": -1.07, "spin": 0.4, "is_the_defect's_own_atom": false}, {"atom": "O", "its_metals_(and_how_many_O_each_has)": "Zn at 1.97 Å (4 O), Zn at 2.02 Å (4 O), Zn at 2.13 Å (5 O), In at 2.21 Å (5 O)", "Bader_charge_e": -1.11, "spin": 0.34, "from_the_first_Å": 2.44, "is_the_defect's_own_atom": true}, {"atom": "O", "its_metals_(and_how_many_O_each_has)": "Zn at 1.91 Å (4 O), Zn at 2.03 Å (5 O), In at 2.12 Å (5 O), Zn at 2.38 Å (5 O)", "Bader_charge_e": -1.25, "spin": 0.1, "from_the_first_Å": 5.02, "is_the_defect's_own_atom": false}], "from_the_chosen_site_Å": 6.5, "film's_change": {"furthest_move": "O by 1.64 Å", "move_over_0.5_Å": "5 O and 4 Zn", "bonds_broken": "2 In–O and 4 Zn–O", "bonds_made": "2 In–O and 7 Zn–O"}, "of_which_the_images'_correction_in_r²SCAN_eV": 0.08, "the_hole_as_it_relaxed_in_HSE06_directly,_with_that_method's_lengths_and_spins": {"its_anions": [{"atom": "O", "its_metals_(and_how_many_O_each_has)": "Zn at 1.96 Å (4 O), Zn at 2.02 Å (4 O), In at 2.18 Å (5 O), Zn at 2.31 Å (5 O)", "spin": 0.38}], "atoms_with_at_least_0.1_of_the_hole's_spin": [{"atom": "O", "its_metals_(and_how_many_O_each_has)": "Zn at 1.96 Å (4 O), In at 2.16 Å (5 O), In at 2.21 Å (6 O)", "spin": 0.53, "is_the_defect's_own_atom": false}, {"atom": "O", "its_metals_(and_how_many_O_each_has)": "Zn at 1.96 Å (4 O), Zn at 2.02 Å (4 O), In at 2.18 Å (5 O), Zn at 2.31 Å (5 O)", "spin": 0.38, "from_the_first_Å": 2.26, "is_the_defect's_own_atom": true}], "from_the_chosen_site_Å": 6.39, "from_the_other_charges'_forms_Å": {"0": 6.7, "−2": 5.2}, "film's_change": {"furthest_move": "O by 1.65 Å", "move_over_0.5_Å": "5 O and 4 Zn", "bonds_broken": "2 In–O and 4 Zn–O", "bonds_made": "2 In–O and 7 Zn–O"}}}, {"charge": "−2", "starting_structures": "39", "it_is": "an oxide ion", "its_anions": [{"atom": "O", "its_metals_(and_how_many_O_each_has)": "Zn at 1.93 Å (4 O), Zn at 1.93 Å (4 O), Zn at 2.03 Å (5 O), In at 2.17 Å (7 O)", "Bader_charge_e": -1.27}], "from_the_chosen_site_Å": 1.85, "film's_change": {"furthest_move": "O by 1.63 Å", "move_over_0.5_Å": "6 O, 5 Zn and 1 In", "bonds_broken": "3 In–O and 7 Zn–O", "bonds_made": "3 In–O and 7 Zn–O"}, "its_own_atoms'_wavenumbers_cm⁻¹": [559, 468, 413], "of_which_the_images'_correction_in_r²SCAN_eV": 0.3, "to_add_for_a_free_energy_eV": {"against": "0.2 bar of O₂"}}], "between_the_charges'_forms_in_r²SCAN_Å": {"0 and −1": 6.8, "0 and −2": 2.3, "−1 and −2": 5.4}, "levels_from_the_conduction_edge_eV": {"(0/−1)": {"HSE06": -0.28, "DD-PBE0": -0.57, "HISS": -0.43, "HSE06, relaxed": -0.34}}, "those_levels_over_the_valence_edge_eV": {"(0/−1)": {"HSE06": 1.84, "DD-PBE0": 2.27, "HISS": 2.6}}, "stablest_of_these_charges_at_the_conduction_edge,_before_any_hop": {"r²SCAN": "−2", "HSE06": "−2", "DD-PBE0": "−2", "HISS": "−2", "HSE06, relaxed": "−2"}, "those_methods_agree_on_it": true, "notes": ["At charge −1, the film doesn't go back once the defect is undone, but in r²SCAN stays 0.27 eV over where it began."], "note_on_the_runs": "A run of rough relaxations has up to four, with the time of all and the steps of the longest.", "run_times": ["rough r²SCAN relaxations of a search, in our DFT code, 37 runs (150 to 151 atoms): 134 to 1,709 s each on 4 vCPUs (AMD EPYC, Intel Xeon).", "relaxations with a learned potential, and not DFT, 2 runs (151 atoms): 6 s each on one shared H100.", "r²SCAN relaxation and single point, in our DFT code, 6 runs (150 to 151 atoms): 115 to 1,039 s each on 8 vCPUs (AMD EPYC, Intel Xeon).", "single points in HSE06, DD-PBE0, HISS, with the search for lower states, in our DFT code, 3 runs (151 atoms): 36 to 152 s each on one H100.", "HSE06 relaxation and single point, in our DFT code, 4 runs (151 atoms): 22 to 55 s each on one H100.", "r²SCAN force constants by finite differences, in our DFT code, 3 runs (150 to 151 atoms): 224 to 1,148 s each on 8 vCPUs (Intel Xeon).", "the molecule O₂ in each method, in our DFT code (2 atoms): 44 s on one H200.", "rough r²SCAN relaxations of a search, in our DFT code (150 atoms): 28 s on 8 vCPUs (AMD EPYC).", "single points in HSE06, DD-PBE0, HISS, with the search for lower states, in our DFT code (150 atoms): 672 s on 16 vCPUs (Intel Xeon).", "HSE06 relaxation and single point, in our DFT code (150 atoms): 268 s on 16 vCPUs (AMD EPYC).", "single points in r²SCAN, HSE06, DD-PBE0, HISS, with the search for lower states, in our DFT code (150 atoms): 3,629 s on 16 vCPUs (AMD EPYC).", "single points in HSE06, with the search for lower states, in our DFT code (150 atoms): 1,256 s on 16 vCPUs (AMD EPYC)."]}